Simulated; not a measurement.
{"formula": "NpAl4", "space_group": "Imma", "property": "Bader charges", "method": {"name": "r²SCAN, with Bader's analysis of the density", "program": "our DFT code", "known_error": "In our tests on over 100 crystals, our DFT code's and VASP's mean charges of an element differed by 0.01 e in the median, and by about 0.3 e at most, in perchlorates, where our DFT code's match a calculation with all the electrons."}, "notes": ["Sites are numbered by element in the order of the structure's list, and are given only where an element's atoms differ by 0.05 e or more.", "A Bader charge is not an oxidation state: in a salt it's usually smaller, and in an alloy it also counts how the atoms share the space.", "Our own script averages the atoms' charges, and gives any maximum of the density on a bond between two like atoms of a non-metal or metalloid to those atoms.", "Electrons between the atoms, as in an electride, count as an atom's unless the density has a maximum there.", "The values leave out spin–orbit coupling.", "The remaining notes are on the crystal's structure and ground state.", "A partly filled 5f shell has several states in r²SCAN, and a calculation can end in one that is up to 0.1 eV per atom above the lowest, with another gap and another ranking of the magnetic orders. In our tests, r²SCAN's volumes for metals with moments on uranium, plutonium or americium ran from 6% too small to 15% too large.", "The ground state's moments on neptunium are the spins alone, without the orbital moments that spin–orbit coupling brings. The real moments on neptunium, and their order, may be quite different, and in many such metals they vanish.", "DFT can miss strong correlation in the 5f bands of neptunium, so the real states at the Fermi level may be quite different.", "r²SCAN can give a metal moments that are too large, or that the real one lacks, and can choose the wrong order."], "caution": "The crystal's structure or ground state is in some doubt; see the notes after the results.", "structure": {"cell": {"a": 4.4, "b": 6.276, "c": 13.759}, "sites": [["Np", "4e", 0, 0.25, 0.3882], ["Al", "4a", 0, 0, 0], ["Al", "4e", 0, 0.25, 0.6136], ["Al", "8h", 0, 0.0332, 0.8017]], "relaxed_in": "r²SCAN", "starting_structure": "a calculated one from the Materials Project"}, "values": {"mean_charges_e": {"Np": 0.79, "Al": -0.2}, "charges_of_unlike_sites_e": {"Al1": -0.15, "Al2": 0.04, "Al3": -0.34}, "mean_basin_volumes_Å3": {"Np": 23.2, "Al": 17.9}}, "ground_state": {"method": "r²SCAN", "program": "our DFT code", "energy_above_hull_meV_per_atom": 0, "magnetic_order": "antiferromagnetic"}, "notes_on_the_results": {"notes": ["The remaining notes are on the crystal's structure and ground state.", "Learned potentials relaxed some other structures of this formula and put them higher, and DFT didn't calculate them, so one may still be lower.", "Against the structure on which the magnetic orders were first compared, the lowest one's relaxation strains the crystal by up to 1.0%.", "Spin–orbit coupling takes the ground state's density of states at the Fermi level from 0.28 to 0.22 per eV per atom."]}, "run_times": {"this_property": ["Our DFT code, r²SCAN single point with Bader charges, with its SCF unconverged (20 atoms, 288 k-points, spin-polarised): 12 min on 16 vCPUs (AMD EPYC).", "Our DFT code, r²SCAN single point with Bader charges (20 atoms, 288 k-points, spin-polarised): 11 min on 32 vCPUs (AMD EPYC).", "Together these used 9.0 vCPU-hours."]}}